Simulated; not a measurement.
{"material": "PdCu on In₂AsP(001)", "family": "metallic compounds on III–V and II–VI semiconductors", "design": {"semiconductor": "In2AsP", "face": "(001)", "contact": "PdCu"}, "name": "PdCu on In₂AsP(001)", "semiconductor": "In2AsP", "semiconductor_face": "(001)", "contact": "PdCu", "contact_structure": "relaxed from COD 9008813", "contact_space_group": "Pm-3m", "spin": "none, so any magnetic order is left out", "terminating_element": null, "segregated_element": null, "method": "Periodic cells of alternating semiconductor and contact, each with two interfaces and its own orientation of the contact, which takes the strain. The learned potential PET-MAD chose each cell's endings and arrangement. Our DFT code then relaxed all but the semiconductor's middle in r²SCAN (PAW, 480 eV). A barrier joins r²SCAN's Fermi level to the bulk's HSE06 band edges through the electrostatic potential in that middle, with spin–orbit coupling in the valence edge. It and the interface energy are means of the cell's two interfaces. The interface energy is against the bulk semiconductor and the strained contact, whose strain energy is the learned potential's, at the chemical potentials given, which are in the middle of any range that is left free, and against the pure element for any added atoms. That with no reservoir has each cell at the potentials that favour it least, of those that the two crystals allow with the difference between the two mixed elements held as given. A relaxation has settled once its forces are under 0.12 eV/Å and the next step promises under 0.03 eV, or once they are under 0.35 eV/Å and two steps have gained under 0.03 eV.", "check_against_measurements": {"summary": "This method failed its comparison with measurements on such contacts. Against 47 published barriers of cleanly laid contacts on III–V crystals, nearly all pure metals and two on an antimony-covered face, it was 0.30 eV off (root mean square), and 0.19 eV too low on average. The difference between two contacts on one crystal was 0.22 eV off, which is worse than the 0.17 eV of predicting none, though the difference between two semiconductors under one metal did beat that. These compounds, the ordered alloys and interface energies are unchecked. So these values are this method's, and aren't known to be a real contact's.", "properties": {}}, "notes": ["arsenic's chemical potential is against its layers as r²SCAN relaxed them, which lie much further apart than in grey arsenic", "every interface is clean and at 0 K; the search lets the outer 3 to 4 Å of each crystal mix, which for a reactive metal can take up most or all of the contact, as that may be only 11 Å thick", "the search is short and can miss the lowest arrangement, and the barriers have no image lowering or band bending", "the k-mesh is shifted to leave out the zone's centre, so states at a band's very edge aren't sampled; a negative barrier means that the Fermi level lies in the band, and its size is rough", "VASP supplied the band edges' small steps from the k-mesh to the true extrema, and the spin–orbit shift", "the two mixed elements' chemical potentials differ as the energies of formation of InAs and InP do, or as nearly as the contact allows", "In₂AsP is an ordered crystal, which stands for the alloy with equal parts"], "caution": "Some of these results are doubtful; see the notes after them.", "electron_barrier_eV": -0.08, "hole_barrier_eV": 0.84, "hse06_band_gap_eV": 0.75, "interface_energy_J_per_m2": 0.11, "interface_energy_with_no_reservoir_J_per_m2": 0.35, "values_are": "means over the cells", "cells_without_a_result": 0, "barrier_standard_error_eV": 0.17, "barrier_standard_error_is": "from the difference between a cell's two interfaces", "chemical_potentials_against_the_elements_eV": {"In": -0.37, "As": -0.39, "P": -0.37, "Pd": -0.13, "Cu": -0.13}, "cells": [{"contact_face": "(100)", "contact_strains_percent": [0.8, 0.8], "area_angstrom2": 36.1, "formula": "As9Cu16In18P10Pd21", "electron_barrier_eV": -0.15, "hole_barrier_eV": 0.9, "interface_energy_J_per_m2": 0.06, "rough_electron_barriers_at_the_semiconductors_upper_and_lower_faces_from_the_field_in_its_middle_eV": [0.18, -0.47], "depth_of_the_deepest_atom_whose_bonding_differs_from_the_bulks_angstrom": 4.5, "k_mesh": [4, 4, 1], "largest_force_eV_per_angstrom": 0.026, "relaxation_settled": true, "thickest_mixed_layer_angstrom": 1.1, "contact_atoms": 37, "contact_atoms_over_3.6_angstrom_from_the_semiconductors": 23, "structure_from_the_learned_potential": {"lattice_angstrom": [[4.247, 4.248, 0.0], [-4.247, 4.248, 0.0], [-2.109, -0.028, 40.735]], "species": ["Pd", "Pd", "Pd", "Pd", "Cu", "Cu", "Cu", "Cu", "Pd", "Pd", "Pd", "Pd", "P", "P", "In", "In", "As", "As", "In", "In", "P", "P", "In", "In", "As", "As", "In", "In", "P", "P", "In", "In", "As", "As", "In", "In", "P", "P", "In", "In", "As", "As", "In", "In", "P", "P", "Pd", "In", "In", "As", "Pd", "Pd", "Pd", "Pd", "Cu", "Cu", "Cu", "Cu", "Pd", "Pd", "Pd", "Pd", "Cu", "Cu", "Cu", "Cu", "Pd", "Pd", "Pd", "Pd", "Cu", "Cu", "Cu", "Cu"], "cartesian_positions_angstrom": [[-2.126, 6.371, -17.776], [-0.002, 4.248, -17.767], [-2.128, 2.122, -17.77], [-4.25, 4.246, -17.765], [-2.124, 4.25, -16.307], [-0.008, 6.37, -16.309], [-0.002, 2.126, -16.309], [2.12, 4.244, -16.305], [-4.247, 4.246, -14.749], [-0.002, 4.246, -14.746], [-2.13, 2.123, -14.737], [-2.13, 6.37, -14.729], [-0.012, 2.122, -13.713], [-0.006, 6.371, -13.713], [0.004, 8.494, -12.018], [0.004, 4.246, -12.017], [2.128, 4.254, -10.505], [-2.119, 4.254, -10.505], [2.123, 2.131, -8.938], [2.123, 6.378, -8.938], [0.0, 6.372, -7.501], [0.0, 2.124, -7.501], [0.0, 0.0, -6.048], [0.0, 4.248, -6.048], [2.124, 4.248, -4.501], [-2.124, 4.248, -4.501], [2.124, 2.124, -2.952], [2.124, 6.372, -2.952], [0.0, 6.372, -1.5], [0.0, 2.124, -1.5], [0.0, 0.0, -0.047], [0.0, 4.248, -0.047], [2.124, 4.248, 1.5], [-2.124, 4.248, 1.5], [2.124, 2.124, 3.048], [2.124, 6.372, 3.048], [0.0, 6.372, 4.501], [0.0, 2.124, 4.501], [0.0, 0.0, 5.954], [0.0, 4.248, 5.954], [2.124, 4.248, 7.501], [-2.124, 4.248, 7.501], [2.123, 2.123, 9.057], [2.121, 6.372, 9.018], [-0.03, 2.121, 10.522], [0.026, 6.368, 10.522], [2.123, 6.314, 11.969], [0.019, 4.232, 12.115], [-0.002, 8.481, 12.113], [-2.112, 6.346, 13.093], [-2.116, 4.122, 13.978], [2.131, 4.31, 14.014], [-0.12, 2.096, 14.064], [0.137, 6.344, 14.076], [-2.12, 6.336, 15.573], [-4.229, 4.226, 15.597], [-0.001, 4.216, 15.597], [-2.109, 2.106, 15.697], [2.133, 4.198, 17.066], [-0.014, 6.344, 17.074], [-2.114, 4.244, 17.081], [0.034, 2.096, 17.083], [0.007, 8.467, 18.549], [2.132, 6.342, 18.535], [-2.111, 6.348, 18.576], [0.013, 4.223, 18.55], [0.017, 6.344, 20.023], [2.134, 4.226, 20.024], [-2.113, 4.214, 20.022], [0.004, 2.096, 20.022], [0.011, 8.467, 21.496], [2.133, 6.344, 21.495], [-2.112, 6.345, 21.486], [0.012, 4.222, 21.494]]}, "structure_relaxed_in_r2scan": {"lattice_angstrom": [[4.247, 4.248, 0.0], [-4.247, 4.248, 0.0], [-2.109, -0.03, 40.668]], "species": ["Pd", "Pd", "Pd", "Pd", "Cu", "Cu", "Cu", "Cu", "Pd", "Pd", "Pd", "Pd", "P", "P", "In", "In", "As", "As", "In", "In", "P", "P", "In", "In", "As", "As", "In", "In", "P", "P", "In", "In", "As", "As", "In", "In", "P", "P", "In", "In", "As", "As", "In", "In", "P", "P", "Pd", "In", "In", "As", "Pd", "Pd", "Pd", "Pd", "Cu", "Cu", "Cu", "Cu", "Pd", "Pd", "Pd", "Pd", "Cu", "Cu", "Cu", "Cu", "Pd", "Pd", "Pd", "Pd", "Cu", "Cu", "Cu", "Cu"], "cartesian_positions_angstrom": [[-2.132, 6.372, -17.739], [-0.005, 4.249, -17.733], [-2.127, 2.124, -17.738], [-4.252, 4.248, -17.734], [-2.128, 4.249, -16.286], [-0.007, 6.372, -16.317], [-0.005, 2.125, -16.317], [2.119, 4.247, -16.286], [-4.252, 4.249, -14.741], [-0.005, 4.248, -14.741], [-2.129, 2.125, -14.71], [-2.131, 6.372, -14.706], [-0.008, 2.124, -13.702], [-0.006, 6.372, -13.714], [0.001, 8.495, -12.029], [0.001, 4.247, -12.029], [2.124, 4.249, -10.506], [-2.123, 4.249, -10.506], [2.123, 2.126, -8.945], [2.124, 6.374, -8.945], [0.0, 6.372, -7.501], [0.0, 2.124, -7.501], [0.0, 0.0, -6.048], [0.0, 4.248, -6.048], [2.124, 4.248, -4.501], [-2.124, 4.248, -4.501], [2.124, 2.124, -2.952], [2.124, 6.372, -2.952], [0.0, 6.372, -1.5], [0.0, 2.124, -1.5], [0.0, 0.0, -0.047], [0.0, 4.248, -0.047], [2.124, 4.248, 1.5], [-2.124, 4.248, 1.5], [2.124, 2.124, 3.048], [2.124, 6.372, 3.048], [0.0, 6.372, 4.501], [0.0, 2.124, 4.501], [0.0, 0.0, 5.954], [0.0, 4.248, 5.954], [2.124, 4.248, 7.501], [-2.124, 4.248, 7.501], [2.124, 2.123, 9.052], [2.124, 6.372, 9.041], [-0.005, 2.122, 10.526], [0.007, 6.369, 10.525], [2.13, 6.318, 12.006], [0.019, 4.234, 12.144], [-0.005, 8.481, 12.143], [-2.118, 6.343, 13.072], [-2.116, 4.136, 14.039], [2.132, 4.291, 14.064], [-0.115, 2.093, 14.081], [0.129, 6.341, 14.081], [-2.116, 6.336, 15.6], [-4.234, 4.218, 15.616], [0.003, 4.218, 15.615], [-2.116, 2.099, 15.706], [2.132, 4.194, 17.072], [-0.019, 6.342, 17.074], [-2.115, 4.241, 17.079], [0.034, 2.095, 17.074], [0.007, 8.467, 18.535], [2.132, 6.34, 18.515], [-2.115, 6.344, 18.56], [0.01, 4.219, 18.536], [0.014, 6.343, 20.003], [2.133, 4.222, 20.002], [-2.115, 4.215, 20.001], [0.003, 2.095, 20.002], [0.01, 8.466, 21.472], [2.132, 6.343, 21.466], [-2.115, 6.342, 21.464], [0.009, 4.218, 21.472]]}}, {"contact_face": "(100)", "contact_strains_percent": [0.8, 0.8], "area_angstrom2": 90.2, "formula": "As25Cu40In46P26Pd48", "electron_barrier_eV": -0.02, "hole_barrier_eV": 0.77, "interface_energy_J_per_m2": 0.15, "rough_electron_barriers_at_the_semiconductors_upper_and_lower_faces_from_the_field_in_its_middle_eV": [0.1, -0.15], "depth_of_the_deepest_atom_whose_bonding_differs_from_the_bulks_angstrom": 4.5, "k_mesh": [4, 4, 1], "largest_force_eV_per_angstrom": 0.062, "relaxation_settled": true, "thickest_mixed_layer_angstrom": 4.7, "contact_atoms": 88, "contact_atoms_over_3.6_angstrom_from_the_semiconductors": 35, "structure_from_the_learned_potential": {"lattice_angstrom": [[-8.495, 4.248, 0.0], [-4.247, -8.496, 0.0], [-5.225, -0.161, 41.031]], "species": ["Pd", "Pd", "Pd", "Pd", "Pd", "Pd", "Pd", "Pd", "Pd", "Pd", "P", "P", "Cu", "Cu", "Cu", "Cu", "Cu", "Cu", "Cu", "Cu", "Pd", "Cu", "As", "Cu", "Pd", "Pd", "Pd", "Pd", "Pd", "P", "Pd", "P", "P", "In", "In", "In", "In", "Pd", "Pd", "In", "Pd", "As", "As", "As", "As", "As", "In", "In", "In", "In", "In", "P", "P", "P", "P", "P", "In", "In", "In", "In", "In", "As", "As", "As", "As", "As", "In", "In", "In", "In", "In", "P", "P", "P", "P", "P", "In", "In", "In", "In", "In", "As", "As", "As", "As", "As", "In", "In", "In", "In", "In", "P", "P", "P", "P", "P", "In", "In", "In", "In", "In", "As", "As", "As", "As", "As", "In", "In", "In", "In", "In", "P", "P", "P", "P", "P", "In", "In", "In", "In", "In", "In", "As", "Pd", "Pd", "Pd", "P", "Pd", "Pd", "Pd", "Pd", "Pd", "As", "As", "As", "Cu", "Cu", "Cu", "Cu", "Cu", "Cu", "Cu", "Cu", "Cu", "Cu", "Pd", "Pd", "Pd", "Pd", "Pd", "Pd", "Pd", "Pd", "Pd", "Pd", "Cu", "Cu", "Cu", "Cu", "Cu", "Cu", "Cu", "Cu", "Cu", "Cu", "Pd", "Pd", "Pd", "Pd", "Pd", "Pd", "Pd", "Pd", "Pd", "Pd", "Cu", "Cu", "Cu", "Cu", "Cu", "Cu", "Cu", "Cu", "Cu", "Cu"], "cartesian_positions_angstrom": [[-5.545, 0.578, -17.628], [-6.018, -2.47, -17.524], [-3.107, -2.961, -17.542], [-8.521, 1.013, -17.551], [-9.426, -4.918, -17.446], [-2.572, 0.141, -17.529], [-8.124, 3.914, -17.488], [-6.321, -5.424, -17.345], [-8.942, -1.984, -17.346], [-3.503, -5.738, -17.177], [-10.116, -0.208, -16.448], [-5.149, -7.238, -16.382], [-4.329, -1.12, -16.149], [-3.934, 1.851, -16.058], [-7.136, -0.604, -16.044], [-6.793, 2.085, -15.964], [-1.611, -1.758, -15.977], [-10.607, -3.237, -15.88], [-7.645, -3.794, -15.884], [-4.849, -3.895, -15.729], [-8.312, 3.927, -14.747], [-2.56, 0.15, -14.766], [-6.21, -2.195, -14.632], [-2.818, -4.779, -14.563], [-8.829, 0.708, -14.549], [-9.457, -4.979, -14.403], [-5.283, -6.108, -14.324], [-5.317, 0.455, -14.287], [-8.783, -2.153, -14.129], [-7.715, -6.444, -13.793], [-3.82, -2.171, -13.822], [-7.114, 2.121, -13.625], [-1.562, -1.709, -13.596], [-11.338, -2.814, -13.156], [-4.285, -4.321, -12.274], [-8.643, -0.41, -12.104], [-8.4, -3.84, -12.066], [-8.505, 3.423, -12.027], [-5.408, 2.089, -11.975], [-4.136, -0.437, -11.843], [-6.719, -6.299, -11.762], [-10.741, -4.241, -10.637], [-6.464, 0.01, -10.582], [-6.274, -4.081, -10.519], [-1.855, -0.065, -10.553], [-2.216, -4.296, -10.518], [-6.371, 2.144, -8.966], [-10.636, -2.14, -8.95], [-6.364, -6.365, -8.959], [-6.363, -2.009, -8.872], [-2.117, -2.172, -8.952], [-8.495, -6.372, -7.501], [-8.495, -2.124, -7.501], [-4.247, -6.372, -7.501], [-4.247, -2.124, -7.501], [-8.495, 2.124, -7.501], [-8.495, -4.248, -6.048], [-8.495, 0.0, -6.048], [-4.247, -4.248, -6.048], [-4.247, 0.0, -6.048], [0.0, 0.0, -6.048], [-10.618, -4.248, -4.501], [-10.618, 0.0, -4.501], [-6.371, -4.248, -4.501], [-6.371, 0.0, -4.501], [-2.124, 0.0, -4.501], [-6.371, 2.124, -2.952], [-10.618, -2.124, -2.952], [-6.371, -6.372, -2.952], [-6.371, -2.124, -2.952], [-2.124, -2.124, -2.952], [-8.495, -6.372, -1.5], [-8.495, -2.124, -1.5], [-4.247, -6.372, -1.5], [-4.247, -2.124, -1.5], [-8.495, 2.124, -1.5], [-8.495, -4.248, -0.047], [-8.495, 0.0, -0.047], [-4.247, -4.248, -0.047], [-4.247, 0.0, -0.047], [0.0, 0.0, -0.047], [-10.618, -4.248, 1.5], [-10.618, 0.0, 1.5], [-6.371, -4.248, 1.5], [-6.371, 0.0, 1.5], [-2.124, 0.0, 1.5], [-6.371, 2.124, 3.048], [-10.618, -2.124, 3.048], [-6.371, -6.372, 3.048], [-6.371, -2.124, 3.048], [-2.124, -2.124, 3.048], [-8.495, -6.372, 4.501], [-8.495, -2.124, 4.501], [-4.247, -6.372, 4.501], [-4.247, -2.124, 4.501], [-8.495, 2.124, 4.501], [-8.495, -4.248, 5.954], [-8.495, 0.0, 5.954], [-4.247, -4.248, 5.954], [-4.247, 0.0, 5.954], [0.0, 0.0, 5.954], [-10.618, -4.248, 7.501], [-10.618, 0.0, 7.501], [-6.371, -4.248, 7.501], [-6.371, 0.0, 7.501], [-2.124, 0.0, 7.501], [-6.372, 2.112, 9.064], [-10.65, -2.127, 9.033], [-6.356, -6.353, 9.03], [-6.386, -2.113, 9.074], [-2.099, -2.135, 9.016], [-4.209, -2.155, 10.478], [-8.545, -2.126, 10.502], [-4.264, -6.369, 10.525], [-8.454, -6.347, 10.53], [-8.516, 2.068, 10.536], [-3.697, -0.062, 11.862], [-0.112, -0.016, 12.004], [-4.06, -4.256, 11.986], [-8.748, -4.201, 12.055], [-8.965, -0.053, 12.032], [-6.119, 1.411, 12.989], [-6.603, -1.907, 13.372], [-10.811, -4.557, 13.703], [-1.987, 0.139, 13.888], [-2.323, -4.287, 13.977], [-2.738, -2.019, 14.228], [-4.753, -0.615, 14.422], [-5.148, -3.586, 14.417], [-8.368, -5.892, 14.492], [-7.828, -0.066, 14.534], [-8.398, -3.022, 14.564], [-5.843, -6.072, 14.816], [-10.927, -2.391, 14.817], [-7.786, 2.468, 15.255], [-9.716, 1.404, 15.885], [-4.364, -8.02, 15.836], [-5.905, 1.21, 16.026], [-6.523, -1.81, 16.08], [-3.905, -5.084, 16.091], [-3.223, 0.763, 16.112], [-9.885, -4.397, 16.189], [-9.482, -1.189, 16.199], [-6.986, -4.51, 16.19], [-3.642, -2.24, 16.229], [-7.796, 0.054, 17.548], [-11.205, -2.603, 17.555], [-5.682, -6.413, 17.454], [-1.797, -0.873, 17.489], [-7.458, 2.898, 17.602], [-4.886, -0.487, 17.626], [-8.255, -2.954, 17.658], [-5.259, -3.422, 17.713], [-8.612, -6.004, 17.634], [-2.387, -3.923, 17.778], [-6.112, 1.249, 19.091], [-3.093, 0.766, 19.021], [-4.446, -8.071, 19.039], [-9.957, -4.319, 19.05], [-6.594, -1.67, 19.142], [-3.508, -2.073, 19.114], [-9.167, 1.681, 19.111], [-6.918, -4.749, 19.091], [-4.073, -5.242, 19.144], [-9.484, -1.292, 19.135], [-4.833, -0.422, 20.581], [-1.858, -0.811, 20.6], [-7.425, 2.947, 20.519], [-8.632, -6.007, 20.517], [-5.254, -3.416, 20.564], [-2.319, -3.871, 20.591], [-7.837, 0.044, 20.59], [-5.722, -6.479, 20.603], [-11.216, -2.639, 20.559], [-8.258, -3.075, 20.548], [-6.058, 1.322, 22.022], [-3.19, 0.889, 22.138], [-4.406, -8.154, 22.109], [-9.976, -4.38, 21.996], [-6.599, -1.738, 21.983], [-3.542, -2.105, 22.002], [-9.08, 1.773, 22.07], [-6.975, -4.781, 22.022], [-4.016, -5.186, 22.016], [-9.508, -1.351, 22.008]]}, "structure_relaxed_in_r2scan": {"lattice_angstrom": [[-8.495, 4.248, 0.0], [-4.247, -8.496, 0.0], [-5.241, -0.166, 41.018]], "species": ["Pd", "Pd", "Pd", "Pd", "Pd", "Pd", "Pd", "Pd", "Pd", "Pd", "P", "P", "Cu", "Cu", "Cu", "Cu", "Cu", "Cu", "Cu", "Cu", "Pd", "Cu", "As", "Cu", "Pd", "Pd", "Pd", "Pd", "Pd", "P", "Pd", "P", "P", "In", "In", "In", "In", "Pd", "Pd", "In", "Pd", "As", "As", "As", "As", "As", "In", "In", "In", "In", "In", "P", "P", "P", "P", "P", "In", "In", "In", "In", "In", "As", "As", "As", "As", "As", "In", "In", "In", "In", "In", "P", "P", "P", "P", "P", "In", "In", "In", "In", "In", "As", "As", "As", "As", "As", "In", "In", "In", "In", "In", "P", "P", "P", "P", "P", "In", "In", "In", "In", "In", "As", "As", "As", "As", "As", "In", "In", "In", "In", "In", "P", "P", "P", "P", "P", "In", "In", "In", "In", "In", "In", "As", "Pd", "Pd", "Pd", "P", "Pd", "Pd", "Pd", "Pd", "Pd", "As", "As", "As", "Cu", "Cu", "Cu", "Cu", "Cu", "Cu", "Cu", "Cu", "Cu", "Cu", "Pd", "Pd", "Pd", "Pd", "Pd", "Pd", "Pd", "Pd", "Pd", "Pd", "Cu", "Cu", "Cu", "Cu", "Cu", "Cu", "Cu", "Cu", "Cu", "Cu", "Pd", "Pd", "Pd", "Pd", "Pd", "Pd", "Pd", "Pd", "Pd", "Pd", "Cu", "Cu", "Cu", "Cu", "Cu", "Cu", "Cu", "Cu", "Cu", "Cu"], "cartesian_positions_angstrom": [[-5.528, 0.59, -17.6], [-6.027, -2.443, -17.496], [-3.093, -2.946, -17.542], [-8.515, 1.027, -17.558], [-9.412, -4.922, -17.446], [-2.564, 0.152, -17.528], [-8.13, 3.933, -17.5], [-6.318, -5.412, -17.369], [-8.92, -1.982, -17.347], [-3.491, -5.75, -17.196], [-10.104, -0.214, -16.465], [-5.153, -7.211, -16.38], [-4.294, -1.114, -16.148], [-3.912, 1.87, -16.061], [-7.152, -0.568, -16.031], [-6.812, 2.122, -15.982], [-1.577, -1.734, -15.998], [-10.592, -3.257, -15.908], [-7.636, -3.803, -15.86], [-4.829, -3.892, -15.746], [-8.309, 3.949, -14.76], [-2.547, 0.173, -14.758], [-6.183, -2.188, -14.66], [-2.805, -4.785, -14.587], [-8.86, 0.71, -14.536], [-9.466, -4.982, -14.406], [-5.203, -6.071, -14.298], [-5.306, 0.473, -14.34], [-8.786, -2.152, -14.132], [-7.663, -6.377, -13.816], [-3.776, -2.158, -13.84], [-7.122, 2.112, -13.658], [-1.532, -1.68, -13.596], [-11.305, -2.808, -13.176], [-4.283, -4.294, -12.293], [-8.646, -0.394, -12.108], [-8.421, -3.857, -12.077], [-8.494, 3.441, -12.026], [-5.434, 2.065, -11.983], [-4.118, -0.398, -11.892], [-6.734, -6.38, -11.718], [-10.748, -4.236, -10.628], [-6.457, -0.011, -10.586], [-6.287, -4.11, -10.553], [-1.842, -0.114, -10.537], [-2.231, -4.297, -10.516], [-6.372, 2.129, -8.984], [-10.634, -2.146, -8.962], [-6.366, -6.382, -8.963], [-6.363, -2.04, -8.894], [-2.122, -2.189, -8.941], [-8.495, -6.372, -7.501], [-8.495, -2.124, -7.501], [-4.247, -6.372, -7.501], [-4.247, -2.124, -7.501], [-8.495, 2.124, -7.501], [-8.495, -4.248, -6.048], [-8.495, 0.0, -6.048], [-4.247, -4.248, -6.048], [-4.247, 0.0, -6.048], [0.0, 0.0, -6.048], [-10.618, -4.248, -4.501], [-10.618, 0.0, -4.501], [-6.371, -4.248, -4.501], [-6.371, 0.0, -4.501], [-2.124, 0.0, -4.501], [-6.371, 2.124, -2.952], [-10.618, -2.124, -2.952], [-6.371, -6.372, -2.952], [-6.371, -2.124, -2.952], [-2.124, -2.124, -2.952], [-8.495, -6.372, -1.5], [-8.495, -2.124, -1.5], [-4.247, -6.372, -1.5], [-4.247, -2.124, -1.5], [-8.495, 2.124, -1.5], [-8.495, -4.248, -0.047], [-8.495, 0.0, -0.047], [-4.247, -4.248, -0.047], [-4.247, 0.0, -0.047], [0.0, 0.0, -0.047], [-10.618, -4.248, 1.5], [-10.618, 0.0, 1.5], [-6.371, -4.248, 1.5], [-6.371, 0.0, 1.5], [-2.124, 0.0, 1.5], [-6.371, 2.124, 3.048], [-10.618, -2.124, 3.048], [-6.371, -6.372, 3.048], [-6.371, -2.124, 3.048], [-2.124, -2.124, 3.048], [-8.495, -6.372, 4.501], [-8.495, -2.124, 4.501], [-4.247, -6.372, 4.501], [-4.247, -2.124, 4.501], [-8.495, 2.124, 4.501], [-8.495, -4.248, 5.954], [-8.495, 0.0, 5.954], [-4.247, -4.248, 5.954], [-4.247, 0.0, 5.954], [0.0, 0.0, 5.954], [-10.618, -4.248, 7.501], [-10.618, 0.0, 7.501], [-6.371, -4.248, 7.501], [-6.371, 0.0, 7.501], [-2.124, 0.0, 7.501], [-6.363, 2.111, 9.079], [-10.632, -2.129, 9.054], [-6.33, -6.356, 9.034], [-6.396, -2.113, 9.08], [-2.099, -2.14, 9.018], [-4.213, -2.135, 10.47], [-8.537, -2.14, 10.535], [-4.25, -6.361, 10.532], [-8.421, -6.342, 10.515], [-8.52, 2.054, 10.522], [-3.689, -0.039, 11.874], [-0.102, -0.038, 11.981], [-4.088, -4.234, 12.005], [-8.692, -4.233, 12.092], [-8.975, -0.051, 12.066], [-6.105, 1.401, 13.052], [-6.598, -1.873, 13.32], [-10.793, -4.536, 13.68], [-1.969, 0.144, 13.891], [-2.358, -4.246, 13.995], [-2.714, -1.987, 14.246], [-4.733, -0.65, 14.43], [-5.247, -3.622, 14.434], [-8.376, -5.874, 14.518], [-7.833, -0.069, 14.573], [-8.369, -2.99, 14.611], [-5.862, -6.064, 14.813], [-10.888, -2.37, 14.799], [-7.773, 2.478, 15.249], [-9.704, 1.432, 15.903], [-4.359, -8.025, 15.892], [-5.898, 1.19, 16.042], [-6.511, -1.795, 16.115], [-3.906, -5.103, 16.086], [-3.221, 0.765, 16.11], [-9.902, -4.383, 16.188], [-9.498, -1.171, 16.229], [-7.009, -4.52, 16.215], [-3.655, -2.254, 16.223], [-7.784, 0.037, 17.561], [-11.194, -2.592, 17.587], [-5.692, -6.39, 17.468], [-1.825, -0.875, 17.505], [-7.459, 2.888, 17.603], [-4.874, -0.488, 17.64], [-8.261, -2.942, 17.654], [-5.262, -3.431, 17.699], [-8.624, -6.005, 17.629], [-2.399, -3.912, 17.774], [-6.114, 1.258, 19.093], [-3.101, 0.781, 19.03], [-4.45, -8.072, 19.028], [-9.958, -4.32, 19.053], [-6.582, -1.69, 19.134], [-3.531, -2.091, 19.127], [-9.163, 1.676, 19.106], [-6.938, -4.739, 19.089], [-4.066, -5.226, 19.142], [-9.494, -1.288, 19.136], [-4.842, -0.418, 20.585], [-1.868, -0.816, 20.59], [-7.435, 2.956, 20.512], [-8.641, -6.0, 20.527], [-5.268, -3.418, 20.567], [-2.311, -3.867, 20.592], [-7.832, 0.033, 20.583], [-5.715, -6.474, 20.594], [-11.225, -2.631, 20.557], [-8.263, -3.072, 20.55], [-6.078, 1.326, 21.997], [-3.182, 0.886, 22.136], [-4.414, -8.148, 22.093], [-9.994, -4.356, 22.001], [-6.605, -1.739, 21.983], [-3.548, -2.112, 22.002], [-9.083, 1.765, 22.054], [-6.977, -4.785, 22.009], [-4.012, -5.168, 22.016], [-9.517, -1.349, 22.008]]}}], "notes_on_the_results": {"notes": ["in cell 2 the two interfaces together are rich in the semiconductor's anions, as the search could choose among a face's endings and add atoms; a real contact with fewer to draw on could have another barrier", "at electron barriers under 0.10 eV the Fermi level is inside r²SCAN's own conduction band, whose electrons may hold the barrier up", "in 1 of its 2 cells the two crystals have mixed, so the interface isn't abrupt: the barrier there is that of the mixed layer found, and not of the contact's own crystal and face, and the interface energy includes the heat of that reaction, as far as this thin cell and short search let it go", "the search could add or remove atoms at the chemical potentials given, as if from a reservoir, and the interface energy includes what that gained; had the two crystals been their only source, with pure elements left over or the alloy's proportions shifted, the same cells would give 0.35 J/m², or less if those elements reacted in turn", "along (001) this ordered alloy is a stack of pure planes, and the search tried only three of each face's four endings, so which parent compound's layer meets the contact, and a surplus of up to a plane, may come from that limit or from only a slight preference"]}, "run_times": ["structure search with the learned potential PET-MAD, 2 runs (74 to 185 atoms): 474 to 991 s each on 16 vCPUs (AMD EPYC).", "r²SCAN relaxation in our DFT code, 2 runs (74 to 185 atoms): 76 to 366 s each on 16 vCPUs (AMD EPYC, Intel Xeon).", "r²SCAN single point in our DFT code (74 atoms): 223 s on 16 vCPUs (AMD EPYC).", "r²SCAN single point in our DFT code (185 atoms): 411 s on 60 vCPUs (AMD EPYC)."]}